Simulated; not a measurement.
{"guest": "B", "face": "θ-CuAl₂(001)", "about": "B on the face and between the atoms under it. That bears on whether it gathers at the face of a growing film of CuAl2, or is buried in it. The face was cut from the crystal with a = 6.04, c = 4.87 Å, with Al outermost.", "coverage": "1 B atom in the cell, or 1.4 on each nm²", "method": "Plane-wave PAW DFT in VASP 6.6.1, with its usual datasets at 450 eV. rev-vdW-DF2 made the structures, from the proposals of the learned potential PET-MAD. RPBE, BEEF-vdW and r²SCAN+rVV10 are single points on those, with all lengths scaled to each one's own lattice. The face is an ideal one, in a small cell with no other defect, and energies are electronic unless they say otherwise. The slab is Al48Cu20, 11.9 Å thick with its lowest 24 atoms held, in a cell of 0.73 nm² by 25.7 Å. Its k-mesh is 3×3 for structures and 4×4 shifted for energies, which are extrapolated from a Gaussian smearing of 0.2 eV, and have a dipole correction. The slab's runs have no spin, and each state was tested for a magnet from one start in rev-vdW-DF2. Against rev-vdW-DF2's, lengths are +1.1% in RPBE, +0.4% in BEEF-vdW, -1.1% in r²SCAN+rVV10. A depth is measured from the surface that a ball of radius 4 Å traces as it rolls over the film's nuclei. An atom is on the face where that is negative, shallow down to 2.15 Å, and deep from there to 5 Å.", "search": "PET-MAD relaxed 122 starts of the atom, on the face and under it, and found 9 minima that leave the other atoms on their sites. DFT relaxed the lowest few of each zone, and also started in up to three shallow holes where PET-MAD has no minimum. A zone's state is the lowest that ended there. Any structure in which whole planes of the film had slid was set aside, even if lower, since these values are for the unfaulted film. PET-MAD then tried 96 bands between near minima, and 48 pushes of the atom. A top is the highest saddle that DFT converged on the lowest route that was found between two states, and was followed down on both sides. A route may begin at any site on the face whose depth is less than −0.8 Å, since moves along the face are taken to be easier. A lower state or route may exist, and a hop this near the face needn't have the bulk's barrier. Last, as a test, each buried state with a film atom over 0.6 Å off its clean site was shaken at random, by about 0.08 Å an atom, and relaxed again. One such shake can miss an unstable state.", "known_errors": ["Our check against measurements, mostly quoted ones, had only lone atoms in pure metals, with no halogen and only two on a lattice site. It added the interstitials' zero-point energies. For the deepest H's energy against the enthalpy of solution in the bulk, in 14 cases (H), rev-vdW-DF2 was off by a mean 0.11 eV (24% of their mean size), and by 21% in the changes between them, which met our mark. The first figure is 42% in RPBE, 52% in BEEF-vdW and 23% in r²SCAN+rVV10. For the face's state against the deepest, beside the enthalpy of segregation, in 15 cases (C, S, Si and H), rev-vdW-DF2 was off by a mean 0.29 eV (23% of their mean size), and by 56% in the changes between them, which missed our mark. The first figure is 25% in RPBE, 25% in BEEF-vdW and 30% in r²SCAN+rVV10. Those on a lattice site were off by 0.70 eV (50%) and 0.75 eV (79%), against measurements that we had marked beforehand as weak.", "For the barriers against measured ones, most of which are of diffusion in the bulk and were set beside the inner hop's, in 15 cases (C, H, N and O), rev-vdW-DF2 was off by a mean 0.24 eV (18% of their mean size), and by 34% in the changes between them, which missed our mark. The first figure is 17% in RPBE, 19% in BEEF-vdW and 19% in r²SCAN+rVV10.", "In random samples, the differences between a case's states and tops moved by a mean 0.01 eV (1% of their mean size) and at most 0.10 eV, in 174 cases, with two more k-points each way in rev-vdW-DF2. Lone atoms' formation energies then moved by a mean 0.01 eV (1% of their mean size) and at most 0.14 eV, in 171 cases. The Bader charges' grid wasn't tested.", "Our DFT code, a second code with its own datasets, differed on the energies between states and tops by a mean 0.02 eV (1% of their mean size) and at most 0.14 eV, in 122 cases, and in r²SCAN+rVV10 by a mean 0.02 eV (1% of their mean size) and at most 0.15 eV, in 122 cases. It didn't repeat the formation energies.", "On lattice sites, a larger slab moved those differences in rev-vdW-DF2 by a mean 0.11 eV (13% of their mean size) and at most 0.53 eV, in 18 cases, and the formation energies by a mean 0.09 eV (5% of their mean size) and at most 0.59 eV, in 20 cases.", "Between the atoms, a larger slab moved those differences in rev-vdW-DF2 by a mean 0.08 eV (4% of their mean size) and at most 0.37 eV, in 9 cases, and the formation energies by a mean 0.05 eV (4% of their mean size) and at most 0.20 eV, in 9 cases.", "With three times the starts, on the same potential, 1 of 119 states and 1 of 15 tops were new or over 0.05 eV lower."], "states": {"on the face": {"formation_energy_eV": {"from": "BH3 less 3/2 H2, in the gas", "rev-vdW-DF2": -0.15, "RPBE": 0.04, "BEEF-vdW": -0.01, "r²SCAN+rVV10": -0.1, "range": "0.19 eV, of values near zero", "signs": "differ"}, "in_rev-vdW-DF2": {"depth_Å": -1.11, "height_over_the_clean_face's_outermost_atoms_Å": 0.82, "nearest_neighbours_Å": {"Cu": [2.09], "Al": [2.17, 2.17, 2.17, 2.17]}, "bader_charge_e": -2.26, "largest_move_of_a_film_atom_Å": 0.41, "strain_energy_of_the_film_without_its_guests_on_the_structures_mesh_eV": 0.58, "wavenumbers_cm-1": "427 514 521", "it_and_its_neighbours_Å": "B 0.00 0.00 0.82; Cu 0.00 0.00 -1.27; Al 0.59 -2.02 0.30; Al 2.03 0.58 0.30; Al -0.59 2.02 0.30; Al -2.02 -0.59 0.30"}}, "shallow": {"formation_energy_eV": {"from": "BH3 less 3/2 H2, in the gas", "rev-vdW-DF2": 0.25, "RPBE": 0.53, "BEEF-vdW": 0.41, "r²SCAN+rVV10": 0.42, "range": "0.28 eV, 70% of their mean size", "signs": "agree"}, "energy_over_that_on_the_face_eV": {"rev-vdW-DF2": 0.4, "RPBE": 0.49, "BEEF-vdW": 0.42, "r²SCAN+rVV10": 0.52, "range": "0.12 eV, 26% of their mean size", "signs": "agree"}, "in_rev-vdW-DF2": {"depth_Å": 1.32, "height_over_the_clean_face's_outermost_atoms_Å": -1.11, "nearest_neighbours_Å": {"Al": [2.16, 2.18, 2.18, 2.26, 2.26], "Cu": [2.25, 2.26]}, "bader_charge_e": -2.45, "largest_move_of_a_film_atom_Å": 1.04, "strain_energy_of_the_film_without_its_guests_on_the_structures_mesh_eV": 0.72, "wavenumbers_cm-1": "412 433 558", "it_and_its_neighbours_Å": "B 0.00 0.00 -1.11; Al -0.02 0.80 0.90; Al -1.42 -1.08 -2.37; Al 1.42 -1.08 -2.36; Cu 2.01 1.01 -0.95; Cu -2.02 1.01 -0.96; Al 0.00 -1.95 0.03; Al 0.00 1.91 -2.32"}}, "deep": {"formation_energy_eV": {"from": "BH3 less 3/2 H2, in the gas", "rev-vdW-DF2": 0.04, "RPBE": 0.3, "BEEF-vdW": 0.19, "r²SCAN+rVV10": 0.13, "range": "0.26 eV, 158% of their mean size", "signs": "agree"}, "energy_over_that_on_the_face_eV": {"rev-vdW-DF2": 0.19, "RPBE": 0.26, "BEEF-vdW": 0.2, "r²SCAN+rVV10": 0.23, "range": "0.07 eV, 32% of their mean size", "signs": "agree"}, "in_rev-vdW-DF2": {"depth_Å": 3.14, "height_over_the_clean_face's_outermost_atoms_Å": -3.47, "nearest_neighbours_Å": {"Al": [2.07, 2.15, 2.15, 2.32, 2.34], "Cu": [2.36, 2.36]}, "bader_charge_e": -2.48, "largest_move_of_a_film_atom_Å": 0.81, "strain_energy_of_the_film_without_its_guests_on_the_structures_mesh_eV": 0.9, "wavenumbers_cm-1": "376 397 655", "it_and_its_neighbours_Å": "B 0.00 0.00 -3.47; Al -0.62 0.00 -1.49; Al 0.88 -1.44 -4.80; Al 0.88 1.44 -4.80; Al 2.03 0.00 -2.34; Al -2.01 0.00 -4.68; Cu -1.20 -2.02 -3.32; Cu -1.20 2.02 -3.32"}}}, "barriers": {"rates": "By transition-state theory for one atom, at kT/h over the highest in free energy of the top and the two states, with no tunnelling or count of equivalent paths. Only that atom vibrates, harmonically and as in rev-vdW-DF2, with modes under 50 cm⁻¹ raised to that. At a top it has the two modes across its own motion.", "°C": [200, 300, 400], "from the face to the shallow state": {"route": "PET-MAD's route has 2 saddles, of which DFT tried the highest 2. DFT tried the tops of 2 routes.", "inward": {"rev-vdW-DF2_zero_point_change_to_the_top_eV": -0.03, "rev-vdW-DF2_prefactor_at_300_°C_per_s": "8.4e+12"}, "top_in_rev-vdW-DF2": {"height_over_the_clean_face's_outermost_atoms_Å": 0.71, "nearest_neighbours_Å": {"Cu": [2.02], "Al": [2.07, 2.09]}, "bader_charge_e": -1.42, "largest_move_of_a_film_atom_Å": 0.69, "strain_energy_of_the_film_without_its_guests_on_the_structures_mesh_eV": 0.53, "wavenumbers_cm-1": "394 618", "it_and_its_neighbours_Å": "B 0.00 0.00 0.71; Cu 0.77 -0.44 -1.10; Al 0.36 2.02 0.42; Al -1.52 -1.37 0.29"}, "minima_on_its_two_sides_in_rev-vdW-DF2": {"outer": {"is": "on the face", "depth_Å": -1.1, "eV_against_the_top_on_the_structures_mesh": -0.9}, "inner": {"is": "on the face", "depth_Å": -0.27, "eV_against_the_top_on_the_structures_mesh": -0.93}}}, "from the shallow state to the deep state": {"route": "PET-MAD's route has 3 saddles, of which DFT tried the highest 3.", "inward": {"barrier_eV": {"rev-vdW-DF2": 0.35, "RPBE": 0.33, "BEEF-vdW": 0.34, "r²SCAN+rVV10": 0.38, "range": "0.05 eV, 14% of their mean size"}, "rev-vdW-DF2_zero_point_change_to_the_top_eV": -0.02, "rev-vdW-DF2_prefactor_at_300_°C_per_s": "7.8e+12", "log10_rate_constant_per_s": {"rev-vdW-DF2": [9.4, 10.0, 10.5], "RPBE": [9.6, 10.2, 10.6], "BEEF-vdW": [9.5, 10.2, 10.6], "r²SCAN+rVV10": [9.1, 9.8, 10.3], "range": [0.5, 0.4, 0.3]}}, "outward": {"barrier_eV": {"rev-vdW-DF2": 0.56, "RPBE": 0.57, "BEEF-vdW": 0.56, "r²SCAN+rVV10": 0.67, "range": "0.11 eV, 19% of their mean size"}, "rev-vdW-DF2_zero_point_change_to_the_top_eV": -0.03, "rev-vdW-DF2_prefactor_at_300_°C_per_s": "7.5e+12", "log10_rate_constant_per_s": {"rev-vdW-DF2": [7.2, 8.2, 8.9], "RPBE": [7.1, 8.1, 8.9], "BEEF-vdW": [7.1, 8.2, 8.9], "r²SCAN+rVV10": [6.0, 7.2, 8.1], "range": [1.2, 1.0, 0.8]}}, "top_in_rev-vdW-DF2": {"depth_Å": 1.88, "height_over_the_clean_face's_outermost_atoms_Å": -1.83, "nearest_neighbours_Å": {"Al": [2.11, 2.11, 2.18, 2.26], "Cu": [2.3, 2.4, 2.48]}, "bader_charge_e": -2.14, "largest_move_of_a_film_atom_Å": 0.55, "strain_energy_of_the_film_without_its_guests_on_the_structures_mesh_eV": 0.9, "wavenumbers_cm-1": "401 604"}, "minima_on_its_two_sides_in_rev-vdW-DF2": {"outer": {"is": "shallow", "depth_Å": 1.33, "eV_against_the_top_on_the_structures_mesh": -0.34}, "inner": {"is": "shallow", "depth_Å": 2.04, "eV_against_the_top_on_the_structures_mesh": -0.07}}}}, "run_times": ["rev-vdW-DF2 single points on a crystal at several volumes in VASP (6 atoms): 532 s on 16 vCPUs (AMD EPYC).", "RPBE single points on a crystal at several volumes in VASP (6 atoms): 125 s on 16 vCPUs (AMD EPYC).", "BEEF-vdW single points on a crystal at several volumes in VASP (6 atoms): 625 s on 16 vCPUs (AMD EPYC).", "r²SCAN+rVV10 single points on a crystal at several volumes in VASP (6 atoms): 693 s on 16 vCPUs (AMD EPYC).", "a search with the learned potential PET-MAD, 6 runs (68 to 69 atoms): 16 to 4,525 s each on 16 vCPUs (AMD EPYC, Intel Xeon).", "rev-vdW-DF2 relaxation of a slab in VASP, with the learned potential PET-MAD choosing the steps, 15 runs (68 to 69 atoms): 282 to 1,637 s each on 16 vCPUs (AMD EPYC, Intel Xeon).", "rev-vdW-DF2 single point on a slab in VASP, with Bader's charges by critic2, 7 runs (68 to 69 atoms): 320 to 643 s each on 16 vCPUs (AMD EPYC, Intel Xeon).", "RPBE, BEEF-vdW and r²SCAN+rVV10 single points on a slab in VASP, 6 runs (68 to 69 atoms): 1,793 to 6,563 s each on 16 vCPUs (AMD EPYC, Intel Xeon).", "rev-vdW-DF2 test for spin in VASP (68 atoms): 2,000 s on 16 vCPUs (AMD EPYC).", "rev-vdW-DF2 test for spin, force constants of a guest, and single point without it in VASP, 5 runs (69 atoms): 1,776 to 2,492 s each on 16 vCPUs (AMD EPYC, Intel Xeon).", "rev-vdW-DF2 search for a saddle in VASP, with the learned potential PET-MAD choosing the steps, 6 runs (69 atoms): 935 to 1,587 s each on 16 vCPUs (AMD EPYC, Intel Xeon).", "rev-vdW-DF2 relaxations from a saddle's two sides in VASP, with the learned potential PET-MAD choosing the steps, 2 runs (69 atoms): 1,719 to 2,562 s each on 16 vCPUs (AMD EPYC).", "rev-vdW-DF2 relaxation of a molecule, and its single points in four functionals, in VASP, 2 runs (2 to 4 atoms): 132 to 462 s each on 16 vCPUs (AMD EPYC)."]}